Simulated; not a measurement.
{"formula": "AgGa(SeO4)2", "space_group": "C2/m", "property": "large polarons", "method": {"name": "r²SCAN, by Fröhlich's model and Feynman's solution of it, from the band masses, the Born charges and the vibrations at Γ", "program": "dft", "known_error": "In our tests on six simple semiconductors and halides, the electrons' coupling lay within 20% of the value that follows from measurements in five (listed by Devreese, arXiv:cond-mat/0004497) and was half of it in CuCl (whose measured phonon we took from memory), and holes, edges of d or f bands and compounds of Pb, Bi or Po weren't tested."}, "notes": ["Spin–orbit coupling is left out. Where an edge is made of the levels of Se, other than s levels, it can change that carrier's mass severalfold, and the other values change with the mass.", "Masses are in electron masses, at the polar phonons' energy from each band edge, and α is the Fröhlich coupling. The model leaves out short-range forces, which can trap a carrier whatever its α.", "Here k is in the reciprocal vectors of the cell that is given.", "The remaining notes are on the crystal's structure and ground state.", "r²SCAN puts Cu's and Ag's filled d levels too high, so such a compound's gap is typically 0.8 to 1.5 eV too narrow, and can close."], "structure": {"cell": {"a": 8.141, "b": 5.401, "c": 7.264, "beta": 87.43}, "sites": [["Ag", "2a", 0, 0, 0], ["Ga", "2c", 0, 0, 0.5], ["Se", "4i", 0.365, 0, 0.2829], ["O", "4i", 0.2361, 0, 0.4649], ["O", "4i", 0.2873, 0, 0.083], ["O", "8j", 0.0144, 0.2518, 0.699]], "relaxed_in": "r²SCAN", "starting_structure": "a calculated one, made by putting other elements into a structure from the Materials Project or the Crystallography Open Database and relaxing it with the learned potential PET-OMat"}, "values": {"electron_frohlich_coupling": 2.26, "electron_polaron_binding_meV": 102, "electron_polaron_mass_m_e": 0.67, "hole_frohlich_coupling": 8.6, "hole_polaron_binding_meV": null, "hole_polaron_mass_m_e": null, "mean_longitudinal_polar_phonon_meV": 44}, "ground_state": {"method": "r²SCAN", "program": "dft", "energy_above_hull_meV_per_atom": 0, "magnetic_order": "none"}, "notes_on_the_results": {"notes": ["ε∞ is 3.31 and ε₀ is 8.74, and 1/ε∞ − 1/ε₀, as a mean over directions, is 0.183. The longitudinal polar modes that screen most lie between 14 and 116 meV. One mean stands for them only roughly.", "Electrons, at Γ: the conductivity mass is 0.42, and α uses ⟨√m⟩² = 0.42. Summed over the polar modes, α is 2.26, and with a mean phonon of 44 meV the length √(ħ/2mω) is 14.3 Å. The polaron is bound by 102 meV, and its mass is 0.67.", "Holes, at a point near k = (0.29, 0.56, 0.39): the conductivity mass is 5.7, and α uses ⟨√m⟩² = 6.2. Summed over the polar modes, α is 8.60, and with a mean phonon of 44 meV the length √(ħ/2mω) is 3.7 Å. The polaron is bound by 472 meV, and its mass is 370. With the band's anisotropy, the coupling adds to the polaron's mass, to first order, as α = 10.18 would in a round band. By direction and band, the masses run from about 3.1 to 16 or more, so one mass stands for them only roughly. The polaron's binding and mass count as no value, since so strongly coupled a carrier may well trap itself and hop, which a large polaron's model doesn't describe. Another valley at Γ, 0.14 eV further from the gap, is left out.", "Each band within 0.12 eV of an edge is calculated out to 0.4 Å⁻¹ from it, and interpolated smoothly between the calculated directions. The conductivity mass is from the carriers' mean squared speed in those bands, by Boltzmann's weights. Their kT is set to two fifths of the phonons' energy, so that a parabolic band's current would be carried at that energy.", "For the coupling and the range of masses, a band is taken as a parabola in each direction, which understates α and the polaron's mass where it flattens further out. Where it doesn't reach the phonons' energy, the parabola is fitted where it comes nearest to that, and is rough. In the coupling, a split-off band counts by its Boltzmann factor at 300 K, or is left out if it's over 0.04 eV away and flat in some direction. A polaron's mass is the conductivity mass times the factor that Feynman's whole solution gives for the ellipsoid that best fits its band."]}, "run_times": {"this_property": ["r²SCAN DFPT Γ-point phonons, permittivity and Born charges with their ground state (12 atoms, 96 k-points, further k-points of its own for the field's response): 41 s on 16 vCPUs (AMD EPYC).", "r²SCAN single point with band energies, 2 runs (12 atoms, 64 k-points): 6 s (bands at 105 k-points) and 18 s (bands at 393 k-points) on 16 vCPUs (AMD EPYC).", "r²SCAN single point with band energies, 3 runs (12 atoms, 64 k-points): from 7 s (bands at 1 k-point) to 9 s (bands at 5 k-points) on 4 vCPUs (AMD EPYC), summing to 24 s.", "Together these used 19 vCPU-minutes."]}}